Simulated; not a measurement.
{"formula": "Zr2N2S", "space_group": "P-3m1", "property": "Bader charges", "method": {"name": "r²SCAN, with Bader's analysis of the density", "program": "our DFT code", "known_error": "In our tests on over 100 crystals, our DFT code's and VASP's mean charges of an element differed by 0.01 e in the median, and by about 0.3 e at most, in perchlorates, where our DFT code's match a calculation with all the electrons."}, "notes": ["A Bader charge is not an oxidation state: in a salt it's usually smaller, and in an alloy it also counts how the atoms share the space.", "Our own script averages the atoms' charges, and gives any maximum of the density on a bond between two like atoms of a non-metal or metalloid to those atoms.", "The remaining notes are on the crystal's structure and ground state.", "A real form can lie above another if it is made at high pressure or temperature. DFT can also misrank two forms, as r²SCAN puts rutile above anatase, and hcp Co above bcc."], "values": {"mean_charges_e": {"Zr": 2.34, "N": -1.68, "S": -1.31}, "mean_basin_volumes_Å3": {"Zr": 11.3, "N": 13.3, "S": 23.6}}, "structure": {"cell": {"a": 3.618, "c": 6.439}, "sites": [["Zr", "2d", "1/3", "2/3", 0.296], ["N", "2d", "1/3", "2/3", 0.6342], ["S", "1a", 0, 0, 0]], "relaxed_in": "r²SCAN", "starting_structure": "a measured one from the Crystallography Open Database"}, "ground_state": {"method": "r²SCAN", "program": "our DFT code", "energy_above_hull_meV_per_atom": 11, "magnetic_order": "none"}, "notes_on_the_results": {"notes": ["The remaining notes are on the crystal's structure and ground state.", "The crystal lies 11 meV per atom above another structure of this formula, a measured one (COD 4124514) in space group P6_3/mmc.", "At its size, the gap in r²SCAN is typically 20 to 40% too narrow, by our tests, and can be under half the real one."]}, "run_times": {"this_property": ["Our DFT code, r²SCAN single point with Bader charges (5 atoms, 600 k-points): 6 s on 4 vCPUs (AMD EPYC)."]}}